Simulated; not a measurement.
{"title": "On Ru(0001) with an adatom, one Ru atom takes 2 HCOO", "sort": "ligands on a metal's adatom", "process": "A model of a step in thermal atomic layer etching. Materials and reagents are varied systematically, so this pair needn't be a known or workable etch.", "surface": "Ru(0001) with an adatom. The reacting atom is the added Ru. It starts with 3 Ru as neighbours.", "notation": "Each energy is that of its equation's right side less the left, so it's negative where energy is released. What isn't in square brackets is a gas.", "series": [{"series": "On metals with an adatom, a metal atom takes 2 HCOO", "what_changes": "the surface", "here": "Ru(0001) with an adatom"}, {"series": "On Ru(0001) with an adatom, one Ru atom takes 2 of an anionic ligand", "what_changes": "the ligand", "here": "HCOO"}, {"series": "On Ru(0001) with an adatom, one Ru atom takes one HCOO after another", "what_changes": "their number", "here": 2}], "method": {"slab": "The slab was cut from the crystal at r²SCAN+rVV10's lattice, with 3 atomic layers, of which the lowest is held at the bulk's places. One further atom sits where the crystal would go on. For this record DFT relaxed all but the 25 held atoms of the slab's 76 (Ru₇₆), in a periodic cell of 13.49 by 13.49 Å at 60° (1.57 nm²) that is 25 Å high.", "dft": "Plane-wave PAW DFT in our DFT code, with a cutoff of 570 eV (around which the plane waves fade out), a 3×3 mesh of k-points centred on Γ, Gaussian smearing of 0.1 eV and a dipole correction. Each gas is one molecule in a box, at the same cutoff. Structures were converged on r²SCAN+rVV10's own forces, to 0.03 eV/Å unless a doubt says otherwise, by our optimiser, in which a learned potential only chooses the next point. Each energy is then a single point with a search for lower electronic states, magnetic ones included. The values in rev-vdW-DF2 and RPBE are such single points on r²SCAN+rVV10's structures, and not those methods' own minima or saddles. RPBE has no dispersion term, so can put a state that dispersion binds, as it does a large adsorbed molecule, far too high.", "search": "Each changed surface was searched with the potential PET-MAD-S 1.6, learned from r²SCAN without spin, with D3(BJ) added, in 144 relaxations from random starts, short hot dynamics and ligands placed anew. The lowest forms were then annealed and ranked again by a second learned potential, for further starts. Only forms in which every ligand is whole and bonded to the reacting atom, and no other metal atom has moved by over 1.6 Å, were counted. Each ligand also had to be no more than 0.3 Å further from the adatom than from the terrace. Molecules' shapes and spins were searched with the learned potential OrbMol-v2. DFT relaxed the lowest one or few of each, and its own lowest is given. A lower form may exist.", "crystal": "The bulk crystal is Ru in the space group P6_3/mmc, relaxed in r²SCAN+rVV10, with a 20×20×11 mesh of k-points."}, "known_errors": ["This sort of step hasn't been checked against measurements on surfaces.", "A search with twice the effort and another seed led DFT to a form of one of the changed surfaces over 0.1 eV lower in 11 of 46 repeated cases (by up to 1.33 eV). Those repeats were made without any deeper search. On halides, slabs with 1.5 to 2.1 times the atoms changed 12 cases' energies by 0.076 eV on average (2.1% of their mean size), and by at most 0.22. VASP, on the same structures and where it found the same total moments, changed 26 cases' energies by 0.035 eV on average (1.3% of their mean size), and by at most 0.18. A finer k-mesh changed 24 cases' energies by 0.007 eV on average (0.2% of their mean size), and by at most 0.08.", "Molecules and crystals passed our check of the changes between like cases, against measured or tabulated enthalpies, which include the vibrations that these energies lack. r²SCAN+rVV10's mean errors, with their shares of the enthalpies' mean size, were 0.17 eV (5%) for 19 sublimations of halides, 0.10 eV (9%) for 13 gaseous dimers and adducts, 0.31 eV (33%) for 9 gas reactions that each exchange two to four F for Cl (half of it from InF₃ alone) and 0.33 eV (35%) for 4 reactions that form gaseous acetylacetonates. In the first two groups its values mostly lie above the enthalpies. On r²SCAN+rVV10's structures the four shares were 4, 8, 50 and 52% in HSE06-D3(BJ); 11, 10, 39 and 46% in rev-vdW-DF2; 43, 42, 41 and 53% in RPBE; 4, 5, 35 and 24% in ωB97M-V.", "Energies are electronic ones, extrapolated to no smearing, with no zero-point, thermal or entropy terms and no spin–orbit coupling. They hold for this slab and coverage, and the slab's size wasn't varied for this case.", "These are differences between minima. No barrier was calculated, nor any decomposition of the ligands, and each gas is the one written molecule, though some would condense or form larger ones."], "doubts": ["Some of these results are doubtful; see the notes after them."], "values": [{"quantity": "energy to take up the last ligand from its acid", "definition": "[the surface with 1 HCOO on its Ru atom] + HCOOH → [the surface with 2 HCOO on its Ru atom] + 0.5 H₂", "eV": {"r²SCAN+rVV10": -1.32, "rev-vdW-DF2": -1.06, "RPBE": -0.32}, "agreement": "The 2 methods with dispersion agree on the sign, and span 0.26 eV, or 20% of r²SCAN+rVV10's value. RPBE, without dispersion, has the same sign as r²SCAN+rVV10."}, {"quantity": "energy for the atom to leave with its ligands", "definition": "[the surface with 2 HCOO on its Ru atom] → [the surface without its Ru atom] + Ru(HCOO)₂", "eV": {"r²SCAN+rVV10": 4.53, "rev-vdW-DF2": 4.48, "RPBE": 2.71}, "agreement": "The 2 methods with dispersion agree on the sign, and span 0.05 eV, or 1% of r²SCAN+rVV10's value. RPBE, without dispersion, has the same sign as r²SCAN+rVV10."}, {"quantity": "energy of the whole removal from this site", "definition": "[the starting surface] + 2 HCOOH → [the surface without its Ru atom] + Ru(HCOO)₂ + H₂", "eV": {"r²SCAN+rVV10": 1.65, "rev-vdW-DF2": 2.04, "RPBE": 1.69}, "agreement": "The 2 methods with dispersion agree on the sign, and span 0.39 eV, or 24% of r²SCAN+rVV10's value. RPBE, without dispersion, has the same sign as r²SCAN+rVV10."}, {"quantity": "energy of the whole removal from the bulk crystal", "definition": "[one Ru atom's share of the bulk crystal] + 2 HCOOH → Ru(HCOO)₂ + H₂", "eV": {"r²SCAN+rVV10": 3.38, "rev-vdW-DF2": 3.77, "RPBE": 3.28}, "agreement": "The 2 methods with dispersion agree on the sign, and span 0.39 eV, or 12% of r²SCAN+rVV10's value. RPBE, without dispersion, has the same sign as r²SCAN+rVV10."}], "notes": ["In rev-vdW-DF2 the atoms' moments differ much from r²SCAN+rVV10's in the starting surface.", "In RPBE the atoms' moments differ much from r²SCAN+rVV10's in the starting surface."], "states": {"about": "All of these are r²SCAN+rVV10's, unless a key names another method. An atom's number is its place in the cell, and a bonded neighbour is any atom within about 1.3 times the sum of the covalent radii. Atoms' moments are Hirshfeld's. Where a molecule has no bound empty level, its LUMO is a state of its box. A d band's centre is taken from 10 eV below the Fermi level to 5 eV above. The dipole is the whole cell's, and is positive where its positive end is on top. Numbers differ from state to state. Positions are those of the reacting atom, its ligands and their bonded neighbours, or of the atoms around a vacancy, with the vacuum along +z.", "each": [{"state": "the starting surface", "formula": "Ru₇₆", "bonded_neighbours_Å": {"Ru76": "Ru69 2.41, Ru64 2.41, Ru68 2.41"}, "bonds_that_tie_it_to_the_surface_Å": {"Ru76": [2.41, 2.41, 2.41]}, "bader_charges_e": {"Ru76": 0.0}, "moments_muB": {"cell": 2.05, "Ru76": 1.57}, "work_function_eV": 4.77, "d_band_centres_from_the_fermi_level_eV": {"Ru76": -1.47}, "dipole_e_Å": 0.26, "positions_Å": "Ru64 10.79 4.57 10.15; Ru68 9.35 7.06 10.15; Ru69 12.23 7.06 10.15; Ru76 10.79 6.23 11.90"}, {"state": "the surface with 1 HCOO on its Ru atom", "formula": "Ru₇₆CHO₂", "other_starts_relaxed_by_dft_lie_higher_by_eV": [0.21, 0.24, 0.32], "bonded_neighbours_Å": {"Ru76": "O77 2.04, Ru68 2.33, Ru69 2.33, Ru64 2.47"}, "bonds_that_tie_it_to_the_surface_Å": {"Ru76": [2.33, 2.33, 2.47]}, "ligands'_bonds_to_metal_atoms_Å": ["HCOO: O77–Ru76 2.04, O79–Ru73 2.15"], "rise_from_its_starting_place_Å": -0.09, "bader_charges_e": {"Ru76": 0.25, "O77": -1.2, "O79": -1.23, "sum over the ligands": -0.64}, "moments_muB": {"cell": 0.67, "Ru76": 0.42, "O77": 0.01, "O79": 0.0}, "work_function_eV": 4.8, "d_band_centres_from_the_fermi_level_eV": {"Ru76": -1.52}, "dipole_e_Å": 0.23}, {"state": "the surface with 2 HCOO on its Ru atom", "formula": "Ru₇₆C₂H₂O₄", "other_starts_relaxed_by_dft_lie_higher_by_eV": [0.0, 0.09, 0.23], "bonded_neighbours_Å": {"Ru76": "O81 2.05, O77 2.05, Ru64 2.32, Ru68 2.32, Ru69 2.77, Ru63 3.10"}, "bonds_that_tie_it_to_the_surface_Å": {"Ru76": [2.32, 2.32, 2.77, 3.1]}, "ligands'_bonds_to_metal_atoms_Å": ["HCOO: O77–Ru76 2.05, O79–Ru69 2.15", "HCOO: O81–Ru76 2.05, O83–Ru63 2.14"], "rise_from_its_starting_place_Å": -0.01, "bader_charges_e": {"Ru76": 0.51, "O77": -1.17, "O79": -1.23, "O81": -1.18, "O83": -1.22, "sum over the ligands": -1.22}, "work_function_eV": 4.62, "d_band_centres_from_the_fermi_level_eV": {"Ru76": -1.54}, "dipole_e_Å": 0.4, "positions_Å": "Ru63 8.07 4.66 10.20; Ru64 10.84 4.52 10.14; Ru68 9.33 7.13 10.14; Ru69 12.20 7.04 10.17; Ru76 10.32 5.96 11.88; O77 11.53 6.65 13.39; C78 12.61 7.26 13.19; O79 13.10 7.55 12.06; H80 13.17 7.58 14.07; O81 9.19 5.30 13.46; C82 8.10 4.68 13.32; O83 7.53 4.35 12.24; H84 7.59 4.38 14.24"}, {"state": "HCOOH", "formula": "CH₂O₂", "bonded_neighbours_Å": {"H1": "O2 0.97"}, "bader_charges_e": {"H1": 0.59, "O4": -1.21}}, {"state": "H₂", "formula": "H₂", "bonded_neighbours_Å": {"H1": "H2 0.74"}, "bader_charges_e": {"H1": 0.0, "H2": 0.0}}, {"state": "the surface without its Ru atom", "formula": "Ru₇₅", "work_function_eV": 5.07, "dipole_e_Å": 0.0}, {"state": "Ru(HCOO)₂", "formula": "RuC₂H₂O₄", "other_starts_relaxed_by_dft_lie_higher_by_eV": [0.8, 0.96], "bonded_neighbours_Å": {"Ru1": "O8 2.08, O4 2.08, O2 2.08, O6 2.08, C7 2.43, C3 2.43"}, "bader_charges_e": {"Ru1": 1.18, "O2": -1.16, "O4": -1.16, "O6": -1.16, "O8": -1.16}, "moments_muB": {"molecule": 2.0, "Ru1": 1.88}, "homo_lumo_gap_eV": {"r²SCAN+rVV10": 1.52}, "positions_Å": "Ru1 8.50 8.50 8.00; O2 9.82 10.08 8.27; C3 10.22 9.95 7.07; O4 9.68 9.04 6.38; H5 10.99 10.61 6.66; O6 7.19 6.91 7.73; C7 6.79 7.04 8.92; O8 7.32 7.96 9.62; H9 6.01 6.39 9.34"}]}, "notes_on_the_results": {"doubts": ["The program warned of the electronic state or energy of the surface with 1 HCOO on its Ru atom (unconfirmed state).", "The program warned of the electronic state or energy of the surface with 2 HCOO on its Ru atom (unconfirmed state)."]}, "run_times": ["r²SCAN+rVV10 relaxation in our DFT code, with the learned potential PET-MAD choosing the steps, 9 runs (76 to 84 atoms): 628 to 3,766 s each on 32 vCPUs (AMD EPYC, Intel Xeon).", "r²SCAN+rVV10 single point in our DFT code, with a search for lower electronic states, 9 runs (76 to 84 atoms): 625 to 2,435 s each on 32 vCPUs (AMD EPYC).", "rev-vdW-DF2 single point in our DFT code, with a search for lower electronic states, 2 runs (76 to 80 atoms): 256 to 270 s each on 32 vCPUs (AMD EPYC).", "RPBE single point in our DFT code, with a search for lower electronic states, 2 runs (76 to 80 atoms): 220 to 282 s each on 32 vCPUs (AMD EPYC).", "search for low forms with the learned potential PET-MAD and D3(BJ), 3 runs (75 to 84 atoms): 1,035 to 1,611 s each on 16 vCPUs (AMD EPYC).", "anneals by molecular dynamics, and relaxations with a learned potential, and not DFT, 3 runs (75 to 84 atoms): 130 to 162 s each on one shared H100.", "rev-vdW-DF2 single point in our DFT code, with a search for lower electronic states, 2 runs (75 to 84 atoms): 595 to 867 s each on 16 vCPUs (AMD EPYC).", "RPBE single point in our DFT code, with a search for lower electronic states, 2 runs (75 to 84 atoms): 503 to 667 s each on 16 vCPUs (AMD EPYC).", "search for a molecule's low forms with the learned potential OrbMol-v2, 3 runs (2 to 9 atoms): 11 to 103 s each on 8 vCPUs (AMD EPYC).", "r²SCAN+rVV10 relaxation of a molecule in our DFT code, with the learned potential OrbMol-v2 choosing the steps, 5 runs (2 to 9 atoms): 10 to 452 s each on 16 vCPUs (AMD EPYC).", "r²SCAN+rVV10 single point of a molecule in our DFT code, with a search for lower electronic states, 3 runs (2 to 9 atoms): 37 to 212 s each on 8 vCPUs (AMD EPYC).", "rev-vdW-DF2 single point of a molecule in our DFT code, with a search for lower electronic states, 2 runs (2 to 5 atoms): 16 to 21 s each on 8 vCPUs (AMD EPYC).", "RPBE single point of a molecule in our DFT code, with a search for lower electronic states, 2 runs (2 to 5 atoms): 8 to 13 s each on 8 vCPUs (AMD EPYC).", "r²SCAN+rVV10 relaxation in our DFT code, with the learned potential PET-MAD choosing the steps (75 atoms): 186 s on 16 vCPUs (AMD EPYC).", "r²SCAN+rVV10 single point in our DFT code, with a search for lower electronic states (75 atoms): 2,138 s on 16 vCPUs (AMD EPYC).", "r²SCAN+rVV10 single point of a molecule in our DFT code, with a search for lower electronic states, 2 runs (9 atoms): 105 to 194 s each on 16 vCPUs (AMD EPYC).", "rev-vdW-DF2 single point of a molecule in our DFT code, with a search for lower electronic states (9 atoms): 57 s on 16 vCPUs (AMD EPYC).", "RPBE single point of a molecule in our DFT code, with a search for lower electronic states (9 atoms): 28 s on 16 vCPUs (AMD EPYC).", "r²SCAN+rVV10 single point of the bulk crystal in our DFT code, with a search for lower electronic states (2 atoms): 7 s on 16 vCPUs (AMD EPYC).", "rev-vdW-DF2 single point of the bulk crystal in our DFT code, with a search for lower electronic states (2 atoms): 6 s on 16 vCPUs (AMD EPYC).", "RPBE single point of the bulk crystal in our DFT code, with a search for lower electronic states (2 atoms): 5 s on 16 vCPUs (AMD EPYC)."]}